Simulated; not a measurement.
{"film": "Ru", "face": "Ru(0001)", "precursor": "Ru(PF3)5", "co_reactants": ["O3"], "about": "A calculated cycle of thermal atomic layer deposition (ALD), in growth on one face of the film itself, so it says nothing of nucleation on another material. Its values are calculated, and use a measurement only where they say so. The precursor and the process may never have been tried, and volatility wasn't calculated. * marks an adsorbed species, (g) a gas and (s) a solid. Formulas show which atoms are joined, and no multiple bonds.", "caveat": "In rev-vdW-DF2's tests of this slab with Cl, CO and an adatom, a finer k-mesh than the energies' moved an energy of adsorption by up to 0.01 eV (0.5%), a wider cell (where the site was the same) by 0.01 eV (0.6%), and more held layers by 0.07 eV (3.3%), where the percentages are of those energies' mean size.", "series": ["Thermal ALD on Ru(0001) with O3, in which the metal's precursor changes", "Thermal ALD on Ru(0001) from Ru(PF3)5, in which the co-reactant changes", "Thermal ALD from Ru(PF3)5 and O3, in which the film or its face changes"], "conditions": "Ru(PF3)5 at 10 Pa for 2 s, then O3 at 100 Pa for 10 s, each followed by 5 s in vacuum.", "method": {"slab": "The slab was cut from the crystal at rev-vdW-DF2's lattice (a = 2.711, c = 4.276 Å), and is 6.4 Å thick, with its lowest 50% of atoms held.", "dft": "Plane-wave PAW DFT in our DFT code. Each adsorbed fragment and each step was calculated alone on a slab about 11 to 14 Å wide. Learned potentials proposed poses and paths, and rev-vdW-DF2 gave the structures and the adsorbates' harmonic vibrations. r²SCAN+rVV10, optB88-vdW and RPBE are single points on those. optB88-vdW is close kin to rev-vdW-DF2, so their agreement shows little. RPBE has no dispersion, and can leave a molecule unbound on those structures, which acts as a false barrier to its landing, so its kinetics means little for bulky precursors.", "network": "The steps were listed by rule: the loss of each ligand, the scissions of small fragments, chosen transfers of H and of ligands, and the ways to volatile products. A step outside that list may be faster. A metal complex or silane that any of our cycles doses is taken only in the pose in which it lands, even where a step makes it on the face. Some have a form that is lower by 0.2 to about 2 eV, so such a step can be far too slow.", "rates": "Harmonic transition-state theory, on the adsorbates' own modes less a saddle's lowest, with those under 50 cm⁻¹ raised to that, and ideal gases with their full entropy. There's no tunnelling, and equivalent paths count once. Diffusion and a molecule's landing in its adsorbed state are assumed to have no barrier. An atom joins or leaves a solid, with no barrier, as a bare adatom. On a flat face a lone one usually lies well above the solid, so the last ligand may leave more easily at a real step or island. A metal atom can also do so with one of the face's O, as at a kink, and in a further run with one halogen. Either can give etching, which may or may not be real. Where DFT's layers of a compound film's own elements, or of Al or Zn, gather into islands, atoms also pass straight between those and the solids, which can speed etching as well as growth, though a step's values are a lone adatom's. Other atoms first have to leave theirs.", "simulation": "Our own mean-field rate equations, with 15 sites a nm² and nothing fitted to measurements, ran from the clean face for up to 100 cycles. Residues can go on building up for thousands, so even a growth that isn't marked as still changing may later fall, or stop. By-products never return, one with a metal, Si or B but no C or H leaves no faster than its vapour pressure in that functional allows (where it isn't also a reactant, and the calculated solids and 100 Pa of O2 can make it up; RPBE's is often many powers of ten above the others', and can give false etching), and the face keeps its structure. In a cycle, residues stay on top and block the face, and a solid that their chemical potentials favour is only noted. The precursor was also run by itself, on the steps that all its cycles on this face share, and once more with its metal's carbides, nitrides, oxides and phosphides free to grow and one atomic layer of the film within reach. Any carbon of its own can also become graphite, with no barrier, in a third such run, and in no other. In those three its own O, and its N except on a nitride, are crowded as its other fragments are. No other solid has a surface of its own, so the model can miss the growth of an oxide that ends a real window. The cycles ended sooner only where they repeated exactly, or were very slow to integrate. Any others are marked as still changing if their deposit varied by over 5% plus 0.005 atoms a nm² in the last 30, unless they swing. A swing's mean can depend on the time steps. Bare foreign adatoms that are under 1e-20 a site name no solid, unless the face also holds islands of them, or bare carbon chains.", "crowding": "A fragment's binding weakens as in DFT's layers of it, or of one with the same two or more atoms other than H, and steeply beyond the densest, which a small cell can make too sharp for a large ligand. Any other, and NH3, is raised by the layer's spreading pressure times its van der Waals footprint, and if it's volatile by at most its binding. Any attraction in DFT's layers is left out, unless single atoms gather into islands. A gas with a calculated vapour pressure counts as volatile above 1e-4 Pa, a sharp switch that can itself start or stop the growth. Only this cycle's own layers lend their curves, so another cycle on this face may crowd the same fragment differently. A molecule that may lie on top of the layer takes almost no room, so one that evaporates slowly can pile up past a layer. A metal complex's saddle is raised as its reactants are, and any other by the mean of its two sides. There are no hydrogen bonds between unlike species, so NH3 and H2O are hindered too much. In 5678 of our rev-vdW-DF2 calculations of a fragment or a saddle in a layer of another, made after this rule was chosen, the mean rise was 0.52 eV, and 0.80 eV by this rule, whose mean error was 0.50 eV (77% of the rises' mean size). 40% of those layers were of O, CO, Cl or F, and 75% on pure metals. A full layer can jam, since a step's products need their whole size in it, which can give a false lack of growth. Growth can be very sensitive to those sizes: making one residue 7% smaller cut one cycle's a hundredfold, and giving fragments that differ only in H their own sizes, in place of one, moved some onsets by over 200 K, in several functionals alike. The model also assumes that H crowds only H, that bare metal atoms crowd only each other, that a co-reactant's own O, N, halogen, Si, B, Al or Zn species crowd only each other (but for O beside a halide or oxide precursor), and that all the rest crowd each other. In DFT's layers those groups do crowd each other. The assumption stands in for a real layer's defects and for reactions on top of it, so the groups' amounts can add up to more than a real face holds. One further run has a single group."}, "checks_against_measurements": ["This model missed our pass mark against published processes (70% of each outcome right, and temperatures within 50 K, better than guessing their median and 75% in order). So did an earlier version, whose cases guided its changes. It ran at its own doses, on flat faces, and is fitted to no case, but wasn't built blind to any. Growth counted, self-limited or not, at any temperature that the paper tried, unless one foreign solid stayed favoured. The figures are rev-vdW-DF2's. Its new cases are too few for a pass. Of 6 processes that grew the metal, it grew it in 3, but all of those are just old cases with one more dose. In 6 that grew an oxide or a nitride, it grew no metal, but nothing else either. For 7 precursors, its temperatures of decomposition were a mean 219 K from the published ones (42% of the absolute temperature; +162 K with its sign), or 120 K (23%; +40 K) if their carbon can become graphite, against 85 K for guessing their median. Many of the published ones are only upper bounds, and one is disputed. On the old cases, which are no test of the changes, it grew the metal in 19 of the 24 that did (RPBE in 4, and rev-vdW-DF2 in 2 if every adsorbate crowds every other), and wrongly in 3 of the 11 that didn't. It was off by 78 K (16%; +58 K) in 18 lowest reported temperatures of growth, against 47 K for guessing, and by 267 K (50%; +255 K) in 8 of decomposition, or 126 K (24%; +37 K) with graphite, against 86 K. Temperatures outside 50 to 650 °C count as those ends, and without graphite 9 of the 15 precursors didn't decompose below 650 °C. Most of the processes that grew the metal burn the ligands of Ru, Rh or Ir, and none confirms the model's growth from a chloride, or of a silicide or an aluminide.", "Against the tabulated enthalpies of 26 whole reactions of 12 precursors (halides, carbonyls and RuO₄), for each molecule of precursor, the mean absolute error was 1.57 eV (47% of the mean size) in rev-vdW-DF2, 1.59 (47%) in r²SCAN+rVV10, 1.94 (57%) in optB88-vdW and 1.76 (52%) in RPBE. Every one was too far uphill in every method, so the methods' spread doesn't show this error. VASP repeated three of them in all but RPBE, and was a further 0.05 to 0.36 eV uphill (2% to 13% of the error). In rev-vdW-DF2, 93 differences between them of over 0.3 eV (5.1 on average) were 15% off, and 95% had the right sign. So rev-vdW-DF2 missed our pass mark (0.5 eV and 15%). For 3 that burn two precursors' ligands, the mean absolute error was 5.53 eV (8.9% of the mean size) in rev-vdW-DF2, 4.46 (7.1%) in r²SCAN+rVV10, 5.67 (9.1%) in optB88-vdW and 4.88 (7.8%) in RPBE. So rev-vdW-DF2 missed our pass mark (the same).", "Against 15 barriers of small molecules on Ru, Rh, Ir and NiAl, derived from measurements (three are those of functionals that match molecular beams, one of them RPBE), the mean absolute error was 0.41 eV (46% of the mean size) in rev-vdW-DF2, 0.50 (55%) in r²SCAN+rVV10, 0.35 (39%) in optB88-vdW and 0.16 (18%) in RPBE. On average rev-vdW-DF2 put the 7 from the gas 0.56 eV (77%) too low, the 5 splittings on the surface 0.29 eV (31%) too low and the 3 recombinations 0.28 eV (22%) too high. In rev-vdW-DF2, 29 differences between them of over 0.2 eV (0.87 on average) were 58% off, and 86% had the right sign. So rev-vdW-DF2 missed our pass mark (0.2 eV and 25%, with differences under 50% off and 85% right in sign). RPBE met it. Trends between faces are barely tested. No measured case had a halogen, a precursor or a large ligand, or was on Mo or a silicide.", "Against 9 binding energies of H, O and small molecules on Ru, Rh and Ir, derived from measurements, the mean absolute error was 0.33 eV (29% of the mean size) in rev-vdW-DF2, 0.49 (43%) in r²SCAN+rVV10, 0.33 (29%) in optB88-vdW and 0.29 (25%) in RPBE. In rev-vdW-DF2, all of them were too strong. RPBE's error is mostly that of NH₃ and two alkanes, which it binds too weakly or not at all. In rev-vdW-DF2, 7 differences between them of over 0.2 eV (0.61 on average) were 25% off, and 100% had the right sign. So rev-vdW-DF2 missed our pass mark (0.2 eV and 25%, with differences under 50% off and 85% right in sign). Trends between faces are barely tested. No measured case had a halogen, a precursor or a large ligand, or was on Mo or a compound."], "this_network": {"fragments": 23, "steps": {"with a saddle": 18, "with no saddle on their lowest proposed path": 2, "dropped, since a fragment of theirs falls apart by itself": 2}, "layers": 4}, "how_steps_are_given": "Each functional's list is the reaction energy and the barrier (electronic, in eV), and log10 of the rate constant per second at 200, 300 and 400 °C. All are for the bare face, and count from reactants that lie apart, so crowding changes them. A rate is the constant times each reactant's coverage, and a landing's is for one site at its dose's pressure. The bonds and the prefactor are rev-vdW-DF2's, and the prefactor goes with the electronic barrier at 300 °C. The lists of fastest steps rank only scissions, chosen transfers and desorption, and not additions or most other reverse steps, which may be faster.", "cycle": {"simulation": "rev-vdW-DF2's at 400 °C", "outcome": "no growth of Ru, with solid RuO2 favoured", "route": "A closed route for one unit of film, which doesn't run at any useful rate. It's pieced together from the commonest steps in any of that simulation's cycles, with a preference for taking up a co-reactant and for ordinary by-products.", "net": {"reaction": "Ru(PF3)5(g) + 5/3 O3(g) → Ru(s) + 5 POF3(g)", "electronic energy, and free energy at 200, 300 and 400 °C with each gas at 1 bar, in eV": {"rev-vdW-DF2": [-13.74, -15.24, -15.54, -15.84], "r²SCAN+rVV10": [-15.12, -16.63, -16.93, -17.22], "optB88-vdW": [-13.77, -15.28, -15.58, -15.87], "RPBE": [-13.73, -15.24, -15.54, -15.83]}, "agreement": "The functionals agree on the sign at 300 °C, where they differ by up to 1.39 eV, or 9% of its mean size.", "by_other_methods": {"about": "Enthalpy at 298 K, partly from measurement. The gases and the solid's free atoms are in each method, in Gaussians, with rev-vdW-DF2's vibrations. The atoms condense by their elements' measured enthalpies of sublimation (CRC Handbook, 2000), and a compound forms from its elements in rev-vdW-DF2. It has no spin–orbit coupling, whose lowering of a heavy atom would put deposition further downhill. No rate or simulation uses it. Against the tabulated enthalpies of 12 reductions of gaseous halides and oxides by H₂, the mean absolute error was 0.46 eV (20% of the mean size) in ωB97M-V, 0.55 (23%) in ωB97M(2) and 0.35 (15%) in CCSD(T). So ωB97M-V missed our pass mark (0.5 eV and 15%). On the 26 reactions by which the slabs' methods were checked, the mean absolute error was 0.72 eV (21% of the mean size) in ωB97M-V, 0.85 (25%) in ωB97M(2) and 0.32 (9.4%) in CCSD(T). On the 3 that burn ligands, the mean absolute error was 1.68 eV (2.7% of the mean size) in ωB97M-V, 1.68 (2.7%) in ωB97M(2) and 0.32 (2.1%) in CCSD(T) (on the 1 that gave a value). No scored case had Rh or Ir.", "enthalpy_at_25_°C_eV": {"CCSD(T)": -15.67, "ωB97M-V": -15.53, "ωB97M(2)": -15.04}}}, "doses": [{"dose": "Ru(PF3)5", "sum": "Ru(PF3)5(g) + 5 O* → Ru(s) + 5 POF3(g)", "steps": [{"step": "Ru(PF3)5(g) → Ru(PF3)5*", "rev-vdW-DF2": [-0.51, 0.0, 3.5, 2.9, 2.4], "r²SCAN+rVV10": [-0.79, 0.0, 3.5, 3.5, 3.5], "optB88-vdW": [-0.74, 0.0, 3.5, 3.5, 3.5], "RPBE": [0.42, 0.42, -6.3, -5.2, -4.5]}, {"step": "Ru(PF3)5* → Ru(PF3)4* + PF3*", "rev-vdW-DF2": [-2.85, 0.44, 6.7, 7.5, 8.1], "r²SCAN+rVV10": [-3.44, 0.15, 9.8, 10.0, 10.2], "optB88-vdW": [-2.67, 0.4, 7.1, 7.8, 8.3], "RPBE": [-1.14, 1.64, -6.1, -3.1, -1.0], "bonds_at_the_saddle": "Ru–P 2.33 Å", "log10_prefactor": 11.4}, {"step": "Ru(PF3)4* → Ru(PF3)3* + PF3*", "rev-vdW-DF2": [-1.27, 0.03, 11.9, 11.9, 11.9], "r²SCAN+rVV10": [-1.18, 0.01, 12.0, 12.1, 12.1], "optB88-vdW": [-1.29, 0.05, 11.7, 11.7, 11.8], "RPBE": [-1.86, 0.07, 11.4, 11.5, 11.6], "bonds_at_the_saddle": "Ru–P 2.37 Å", "log10_prefactor": 12.2}, {"step": "Ru(PF3)3* → Ru(PF3)2* + PF3*", "rev-vdW-DF2": [-0.15, 0.42, 8.2, 8.9, 9.5], "r²SCAN+rVV10": [-0.29, 0.38, 8.6, 9.3, 9.8], "optB88-vdW": [-0.1, 0.4, 8.3, 9.0, 9.6], "RPBE": [0.03, 0.57, 6.5, 7.5, 8.3], "bonds_at_the_saddle": "Ru–P 3.30 Å", "log10_prefactor": 12.6}, {"step": "Ru(PF3)2* → Ru(PF3)* + PF3*", "rev-vdW-DF2": [-0.6, 8.4, 9.1, 9.6], "r²SCAN+rVV10": [-0.61, 0.47, 7.4, 8.3, 8.9], "optB88-vdW": [-0.58, 0.35, 8.8, 9.4, 9.9], "RPBE": [-0.52, 0.31, 9.1, 9.7, 10.1], "bonds_at_the_saddle": "Ru–P 3.33 Å", "log10_prefactor": 12.5}, {"step": "Ru(PF3)* → Ru* + PF3*", "rev-vdW-DF2": [-0.04, 0.44, 8.1, 8.9, 9.5], "r²SCAN+rVV10": [0.0, 0.52, 7.3, 8.3, 8.9], "optB88-vdW": [-0.04, 0.46, 7.9, 8.8, 9.4], "RPBE": [-0.13, 0.47, 7.9, 8.7, 9.3], "bonds_at_the_saddle": "Ru–F 3.34 Å", "log10_prefactor": 12.8}, {"step": "PF3* + O* → POF3*", "times": "5", "rev-vdW-DF2": [1.16, 1.16, 0.2, 2.4, 3.9], "r²SCAN+rVV10": [1.25, 1.28, -1.0, 1.4, 3.1], "optB88-vdW": [1.15, 1.15, 0.4, 2.5, 4.0], "RPBE": [1.19, 1.2, -0.1, 2.1, 3.7], "bonds_at_the_saddle": "O–P 1.96 Å", "log10_prefactor": 12.6}, {"step": "POF3* → POF3(g)", "times": "5", "rev-vdW-DF2": [0.94, 0.94, 6.8, 8.4, 9.5], "r²SCAN+rVV10": [1.06, 1.06, 5.5, 7.4, 8.6], "optB88-vdW": [0.96, 0.96, 6.6, 8.3, 9.4], "RPBE": [-0.01, 0.0, 13.0, 13.1, 13.1], "log10_prefactor": 16.7}, {"step": "Ru* → Ru(s)", "reaction_energy_eV": {"rev-vdW-DF2": -1.34, "r²SCAN+rVV10": -1.37, "optB88-vdW": -1.26, "RPBE": -1.24}}]}, {"dose": "O3", "sum": "5/3 O3(g) → 5 O*", "steps": [{"step": "O3(g) → O2* + O*", "times": "5/3", "note": "No minimum was found for O3*, whose pieces stand for it.", "rev-vdW-DF2": [-5.37, 0.0, 5.1, 5.0, 5.0], "r²SCAN+rVV10": [-5.83, 0.0, 5.1, 5.0, 5.0], "optB88-vdW": [-5.46, 0.0, 5.1, 5.0, 5.0], "RPBE": [-4.38, 0.0, 5.1, 5.0, 5.0]}, {"step": "O2* → 2 O*, with no saddle by assumption", "times": "5/3", "note": "Many starts of O2* fell apart as they relaxed on the learned potential PET-MAD, so the simulation lets it split and rejoin with no saddle, beside any path that has one. DFT didn't test that.", "reaction_energy_eV": {"rev-vdW-DF2": -5.12, "r²SCAN+rVV10": -5.59, "optB88-vdW": -5.11, "RPBE": -4.73}}]}]}, "competing_reactions": {"fastest_steps_of_each_reactant_and_ligand": {"Ru(PF3)5*": [{"step": "Ru(PF3)5* → Ru(PF3)5(g)", "rev-vdW-DF2": [0.51, 0.51, 13.0, 13.1, 13.1], "r²SCAN+rVV10": [0.79, 0.79, 10.0, 11.2, 12.1], "optB88-vdW": [0.74, 0.74, 10.5, 11.6, 12.4], "RPBE": [-0.42, 0.0, 13.0, 13.1, 13.1], "log10_prefactor": 17.5}, {"step": "Ru(PF3)5* → Ru(PF3)4* + PF3*", "values": "as above"}], "PF3*": [{"step": "PF3* → PF2* + F*", "rev-vdW-DF2": [-0.05, 0.91, 3.2, 4.9, 6.1], "r²SCAN+rVV10": [-0.09, 0.92, 3.1, 4.8, 5.9], "optB88-vdW": [-0.01, 0.94, 2.9, 4.6, 5.8], "RPBE": [0.13, 1.07, 1.5, 3.5, 4.9], "bonds_at_the_saddle": "F–P 2.11 Å", "log10_prefactor": 12.9}, {"step": "PF3* → PF3(g)", "rev-vdW-DF2": [1.81, 1.81, -1.8, 1.3, 3.5], "r²SCAN+rVV10": [2.24, 2.24, -6.4, -2.5, 0.3], "optB88-vdW": [1.8, 1.8, -1.7, 1.5, 3.6], "RPBE": [1.21, 1.21, 4.6, 6.6, 8.0], "log10_prefactor": 17.2}]}, "the_precursor_alone": {"about": "One dose and purge of the precursor on the clean face at 400 °C, in rev-vdW-DF2's simulation.", "gases_given_off_less_taken_up_per_nm2": {"Ru(PF3)5(g)": -0.051}, "left_on_each_nm2": {"F*": 0.75, "P*": 0.24}, "one_of_its_routes": "Ru(PF3)5(g) → Ru(s) + 15 F* + 5 P*", "steps": [{"step": "Ru(PF3)5(g) → Ru(PF3)5*", "values": "as above"}, {"step": "Ru(PF3)5* → Ru(PF3)4* + PF3*", "values": "as above"}, {"step": "Ru(PF3)4* → Ru(PF3)3* + PF3*", "values": "as above"}, {"step": "Ru(PF3)3* → Ru(PF3)2* + PF3*", "values": "as above"}, {"step": "Ru(PF3)2* → Ru(PF3)* + PF3*", "values": "as above"}, {"step": "Ru(PF3)* → Ru* + PF3*", "values": "as above"}, {"step": "PF3* → PF2* + F*", "times": "5", "values": "as above"}, {"step": "PF2* → PF* + F*", "times": "5", "rev-vdW-DF2": [-0.2, 0.62, 6.5, 7.6, 8.4], "r²SCAN+rVV10": [-0.28, 0.7, 5.6, 6.9, 7.8], "optB88-vdW": [-0.19, 0.62, 6.5, 7.7, 8.5], "RPBE": [-0.06, 0.73, 5.4, 6.7, 7.6], "bonds_at_the_saddle": "P–F 2.14 Å", "log10_prefactor": 13.1}, {"step": "PF* → F* + P*", "times": "5", "rev-vdW-DF2": [0.04, 0.87, 4.0, 5.6, 6.7], "r²SCAN+rVV10": [-0.04, 0.96, 3.0, 4.8, 6.0], "optB88-vdW": [-0.01, 0.82, 4.6, 6.1, 7.1], "RPBE": [0.21, 0.98, 2.9, 4.7, 5.9], "bonds_at_the_saddle": "F–P 2.16 Å", "log10_prefactor": 13.3}, {"step": "Ru* → Ru(s)", "values": "as above"}]}, "by_thermodynamics": {"about": "Each reactant's most favourable overall reaction by itself or with the film, whatever its rate, among the calculated solids and this network's gases, by rev-vdW-DF2's free energy at 300 °C.", "Ru(PF3)5": {"reaction": "Ru(PF3)5(g) → Ru(s) + 5 PF3(g)", "electronic energy, and free energy at 200, 300 and 400 °C with each gas at 1 bar, in eV": {"rev-vdW-DF2": [2.3, -1.19, -1.85, -2.49], "r²SCAN+rVV10": [3.52, 0.03, -0.62, -1.26], "optB88-vdW": [2.31, -1.18, -1.83, -2.47], "RPBE": [1.59, -1.9, -2.55, -3.19]}, "agreement": "The functionals agree on the sign at 300 °C, where they differ by up to 1.93 eV, or 113% of its mean size."}, "O3": {"reaction": "3/2 Ru(s) + O3(g) → 3/2 RuO2(s)", "electronic energy, and free energy at 200, 300 and 400 °C with each gas at 1 bar, in eV": {"rev-vdW-DF2": [-6.59, -5.51, -5.3, -5.09], "r²SCAN+rVV10": [-7.4, -6.32, -6.11, -5.9], "optB88-vdW": [-7.05, -5.96, -5.75, -5.54], "RPBE": [-5.23, -4.15, -3.94, -3.73]}, "agreement": "The functionals agree on the sign at 300 °C, where they differ by up to 2.17 eV, or 41% of its mean size."}}, "decomposition_in_the_gas": {"method": "Single points in Gaussian bases in our DFT code, on PBE0-D3(BJ) structures, for the single steps that a search with the learned potential OrbMol-v2 found likeliest. Saddles have transition-state theory's rates, and bonds that break without one a ceiling, from rejoining at every collision. The rates are for 10 Pa of the vapour in 100 Pa of N2, and are forward ones alone, so less is lost where the products rejoin. Surfaces, chains and routes of several steps aren't counted, and can be far faster. Against 5 measured rates of silanes' and aluminium alkyls' eliminations at high pressure, the rates were off by a mean factor of 18.1 in ωB97M-V, 19.8 in PBE0-D3(BJ) and 86.0 in r²SCAN-D4. As free-energy barriers, in ωB97M-V, 8 differences between them of over 0.2 eV (0.68 on average) were 29% off, and 100% had the right sign. So ωB97M-V missed our pass mark (tenfold, with differences under 50% off and 85% right in sign). No transition metal's rate was checked, nor the slowing at low pressure. These rates aren't in the simulation.", "Ru(PF3)5": {"fastest_at_400_°C": "Ru(PF3)5 → Ru(PF3)4 + PF3", "log10 of a ceiling on the calculated channels' forward rate per second at 200, 300 and 400 °C": {"ωB97M-V": [0.1, 3.6, 5.9], "PBE0-D3(BJ)": [-0.6, 3.0, 5.4], "r²SCAN-D4": [-0.4, 3.1, 5.6], "ωB97M(2)": [-1.1, 2.5, 5.1], "CCSD(T)": [0.0, 3.5, 5.9]}}, "O3": {"fastest_at_400_°C": "O3 → O2 + O", "log10 of a ceiling on the calculated channels' forward rate per second at 200, 300 and 400 °C": {"ωB97M-V": [0.5, 1.8, 2.7], "PBE0-D3(BJ)": [0.5, 1.8, 2.7], "r²SCAN-D4": [-1.4, 0.2, 1.4], "ωB97M(2)": [0.3, 1.6, 2.5], "CCSD(T)": [-1.6, 0.1, 1.3]}}}}, "simulated_growth": {"about": "Simulated every 25 °C. Growth is the metal's atoms a nm² in the last cycle, and counts from 0.15. It's unlimited, as in chemical vapour deposition, if it's over 30 or if a dose of the precursor by itself still deposits over a quarter as much after 200 to 1,900 s of it, on the shared steps, which lack any traps or routes that this cycle's add. That deposit may then still be changing, by tenfold or more. What one reactant deposits otherwise is named at about that share, and etching is a net loss of the metal. Such rates assume an endless supply of gas. Self-limited growth needn't be saturated, since the cycle may clear the residues that stop a reactant by itself. A window is where growth is self-limited, the metal's share of the deposit is within 9 at.% of the film's, the precursor doesn't go on depositing with its residues, and no foreign solid is named. One is named only if it's favoured at the end of every dose (in unlimited growth, of the precursor's), among the elements and the incomplete set of compounds, nearly all binary, that were calculated. The face also has to hold over one atom a nm² of each of its foreign elements, even if only in whole ligands, so a solid may be favoured within a window too. Of several, the one that gains most for each of its atoms is named, though another may be more stable. All four functionals put every checked deposition from a halide, a carbonyl or RuO4 too far uphill, by about half of its enthalpy's mean size, so a lack of growth, or etching, may be false even where they agree.", "doubt": "Up to 400 °C the film is etched as RuO4 in only some functionals (350 to 400 °C in RPBE), so that may be their error.", "rev-vdW-DF2": {"outcomes": {"50 to 525 °C": "no growth of Ru, with solid RuO2 favoured", "550 °C": "no growth of Ru", "575 to 650 °C": "etching"}, "°C": [100, 150, 200, 250, 300, 350, 400], "Ru in a cycle": [0, 0, 0, 0.0083, 0.016, 0.031, 0.043], "Ru from the precursor alone": [0, 0, 0, 0, 0, 0, 0.0098], "at_400_°C_where_the_cycles_give_no_growth": {"left_on_each_nm2": {"O*": 16, "F*": 0.24, "PO*": 0.078}, "most_limiting_step": "Ru(PF3)5* → Ru(PF3)4* + PF3*, in the dose and purge of Ru(PF3)5. Its barrier on the bare face is 0.44 eV. Made ten times faster both ways, it raises the growth a few cycles later from 0.043 to 0.2, the most of 11 tried that pile up no residue. Over the last 20 of 200 more cycles the mean growth is 0.2 with that haste, and 0.043 without."}}, "r²SCAN+rVV10": {"outcomes": {"50 to 250 °C": "no growth of Ru, with solid RuO2 favoured", "275 to 300 °C": "self-limited growth, with solid RuO2 favoured", "325 to 575 °C": "self-limited growth", "600 to 650 °C": "unlimited growth"}, "°C": [100, 150, 200, 250, 300, 350, 400], "Ru in a cycle": [0, 0, 0.015, 0.068, 0.33, 1.1, 2.3], "Ru from the precursor alone": [0, 0, 0, 0, 0.005, 0.017, 0.05], "at_250_°C_where_the_cycles_give_no_growth": {"left_on_each_nm2": {"O*": 16, "F*": 3.2, "PF2O*": 2.2, "PFO*": 0.33}, "most_limiting_step": "POF3* → POF3(g), in the dose and purge of Ru(PF3)5. Its barrier on the bare face is 1.06 eV. Made ten times faster both ways, it raises the growth a few cycles later from 0.068 to 0.19, the most of 11 tried that pile up no residue. Over the last 20 of 200 more cycles the mean growth is 0.19 with that haste, and 0.068 without."}}, "optB88-vdW": {"outcomes": {"50 to 225 °C": "no growth of Ru, with solid RuO2 favoured", "250 to 325 °C": "self-limited growth, with solid RuO2 favoured", "350 to 425 °C": "self-limited growth", "450 to 650 °C": "unlimited growth"}, "°C": [100, 150, 200, 250, 300, 350, 400], "Ru in a cycle": [0, 0, 0.028, 0.17, 0.47, 0.86, 1.2], "Ru from the precursor alone": [0, 0, 0, 0.0085, 0.038, 0.11, 0.23], "at_225_°C_where_the_cycles_give_no_growth": {"left_on_each_nm2": {"O*": 16, "F*": 2.6, "PF2O*": 1.3, "PFO*": 0.31}, "most_limiting_step": "POF3* → POF3(g), in the dose and purge of O3. Its barrier on the bare face is 0.96 eV. Made ten times faster both ways, it raises the growth a few cycles later from 0.081 to 0.23, the most of 11 tried that pile up no residue. Over the last 20 of 200 more cycles the mean growth is 0.23 with that haste, and 0.081 without."}}, "RPBE": {"outcomes": {"50 to 325 °C": "no growth of Ru, with solid RuO2 favoured", "350 to 650 °C": "etching"}, "°C": [100, 150, 200, 250, 300, 350, 400], "Ru in a cycle": [0, 0, 0, 0, 0, -1.0, -1.1], "Ru from the precursor alone": [0, 0, 0, 0, 0, 0, 0], "at_325_°C_where_the_cycles_give_no_growth": {"left_on_each_nm2": {"O*": 14}}}, "rev-vdW-DF2, if every adsorbate crowds every other": {"50 to 525 °C": "no growth of Ru, with solid RuO2 favoured", "550 to 650 °C": "etching"}}, "one_simulated_cycle": {"about": "Cycle 4 of rev-vdW-DF2's simulation at 400 °C, on each nm². Only the largest amounts are given.", "doses": [{"dose": "Ru(PF3)5", "gases_given_off_less_taken_up": {"POF3(g)": 0.17, "Ru(PF3)5(g)": -0.043, "O2(g)": 0.015}, "left_after_its_purge": {"O*": 15, "F*": 0.37, "PO*": 0.12}}, {"dose": "O3", "gases_given_off_less_taken_up": {"O2(g)": 22000000, "O3(g)": -15000000, "POF3(g)": 0.044}, "left_after_its_purge": {"O*": 16, "F*": 0.24, "PO*": 0.078}}]}, "simulated_window_up_to_400_°C": {"rev-vdW-DF2": "none", "r²SCAN+rVV10": "325 to 400 °C", "optB88-vdW": "350 to 400 °C", "RPBE": "none", "agreement": "The functionals disagree on whether there is one.", "rev-vdW-DF2, if every adsorbate crowds every other": "none", "self-limited growth, without the window's other conditions": {"rev-vdW-DF2": "none", "r²SCAN+rVV10": "275 to 400 °C", "optB88-vdW": "250 to 400 °C", "RPBE": "none"}}}